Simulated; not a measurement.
{"formula": "PdRuO4", "space_group": "Cmmm", "property": "optical response and colour of a metal", "method": {"name": "r²SCAN", "program": "dft", "known_error": "In our tests on 21 metals, its reflectance near 633 nm missed the measured one by 4 percentage points in the median, but by 19 to 28 in copper, TiN and AuAl₂, and in an earlier test by 38 in VN."}, "notes": ["The spectrum is that of independent particles, without local fields or spin–orbit coupling. The free electrons' damping isn't calculated, but taken as 0.1 eV. The transitions between bands are smeared by 0.1 eV, and their lifetimes, which would smooth peaks and dips, are left out.", "A reflectance is a flat surface's at normal incidence, and the colour is that of its mirror reflection in daylight. They and ε are means over polarisations. The film is free-standing and has that mean ε, and the sunlight is AM1.5G. The sphere is far smaller than the wavelength, and a value for a range is a mean over photon energy. The dip is the lowest clear local minimum from 390 to 750 nm, and its place is only rough.", "These are the figures of the magnetic order that is given, and can change much with that order. The plasma energy and colour can be far off if the moments are false.", "The lowest plasmon is taken as the first energy at which ε₁ rises through zero with an ε₂ under 2, or under 5 if that zero is sharp. The strongest peak of energy loss can lie far higher. Over 8 eV ε₁ often grazes zero, so the plasmon can be many eV wide, and another zero could have counted. Its energy hasn't been tested against measurement.", "The remaining notes are on the crystal's structure and ground state.", "Without a U, r²SCAN can turn an insulating oxide or halide with moments into a metal.", "r²SCAN can give a metal moments that are too large, or that the real one lacks, and can choose the wrong order."], "caution": "The crystal's structure or ground state is in some doubt; see the notes after the results.", "values": {"unscreened_plasma_energy_of_free_electrons_eV": 2.17, "least_unscreened_plasma_energy_over_polarisations_eV": 1.91, "polarisation_of_plasmon_and_onset": "along a", "lowest_plasmon_eV": 8.47, "interband_onset_eV": null, "reflectance_percent": {"450 nm": 49, "550 nm": 45, "633 nm": 38, "650 nm": 38}, "permittivity_at_633_nm": {"ε1": 10, "ε2": 12}, "dip_in_reflectance": {"wavelength_nm": 670, "reflectance_percent": 38}, "interband_ε2": {"0.5 eV": 5.6, "0.75 eV": 7.6, "1 eV": 16, "1.25 eV": 12, "1.5 eV": 14, "2 eV": 12, "3 eV": 9.0, "5 eV": 7.0}, "colour_CIELAB": {"L*": 73, "a*": -6, "b*": -5, "C*": 8}, "sunlight_absorbed_by_an_opaque_piece_percent": 57, "daylight_through_a_10_nm_film_percent": 28, "width_of_hyperbolic_range_eV": 0.01, "absorption_of_a_small_sphere_in_water_um2_per_um3": {"400 to 700 nm": 16, "700 to 1350 nm": 5.2}, "mean_interband_ε2_from_800_to_2500_nm": 11}, "structure": {"cell": {"a": 6.417, "b": 6.397, "c": 3.11}, "sites": [["Pd", "2a", 0, 0, 0], ["Ru", "2c", 0.5, 0, 0.5], ["O", "4h", 0.1975, 0, 0.5], ["O", "4i", 0, 0.3119, 0]], "relaxed_in": "r²SCAN", "starting_structure": "a calculated one from the Open Quantum Materials Database"}, "ground_state": {"method": "r²SCAN", "program": "dft", "energy_above_hull_meV_per_atom": 0, "magnetic_order": "antiferromagnetic"}, "notes_on_the_results": {"notes": ["The free electrons' plasma energy is 2.17 eV (2.4 along a, 2.2 along b and 1.9 along c). The plasmon is given for light polarised along a, where the crystal conducts best. That polarisation's ε₁ first rises through zero at 0.58 eV, but with an ε₂ of 8.5 that is too damped to count as a plasmon. The lowest zero that is sharp, or has little loss, is the plasmon at 8.47 eV. By axis, the lowest plasmons are: none under 8 eV (a zero at 0.58 eV is too damped) along a, 6.60 eV (a zero at 0.49 eV is too damped) along b and none under 8 eV (a zero at 0.36 eV is too damped) along c.", "Up to 8 eV, the mean ε₂ of the transitions between bands has local peaks of 16 at 1.0 eV, 17 at 2.4 eV and 7.5 at 4.7 eV. For light polarised along a, the ε₂ of the transitions between bands is already over 1 at 0.3 eV, the lowest energy that is looked at, so no onset is given. A clear window, in which it stays under 1 just above the plasmon, is looked for only where the plasmon lies under 5 eV.", "At 633 nm, by axis, ε is 14 + 9.5i along a, 11 + 19i along b and 6.1 + 5.8i along c. Depending on the polarisation, it reflects 39% along a, 48% along b and 27% along c, a contrast of 21 points.", "Between 0.5 and 5 eV, a small sphere of it in water absorbs with its most prominent peak at 3.44 eV, where its cross-section for each volume is 40 μm² per μm³ and ε is −2.6 + 7.1i for the polarisation that absorbs most. By 5 eV that cross-section has risen further, to 53. The sphere's plasmon needs ε₁ near −3.5 and a small ε₂.", "From 4.85 eV to 6.42 eV, ε₁ is negative for one polarisation and positive for another, and that is the widest of several such stretches. But to count as hyperbolic it has to be larger in size than ε₂ in both, and no such range is 0.05 eV wide. Within that stretch it comes nearest at 5.12 eV, where ε is −0.99 + 5.9i along a, 2.8 + 4.6i along b and 0.95 + 8.6i along c.", "The remaining notes are on the crystal's structure and ground state.", "The ground state leaves out spin–orbit coupling, which is strong on Ru, and can change or remove the moments, and with them the order and any gap."]}, "run_times": {"this_property": ["r²SCAN single point with independent-particle optics (12 atoms, 9×9×9 k-mesh, 122 bands, k·p interpolation between the k-points, spin-polarised): 69 s on 16 vCPUs (AMD EPYC)."]}}